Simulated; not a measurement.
{"formula": "Ba(XeF2)5(AsF6)2", "space_group": "Fmmm", "property": "refractive index and optical absorption", "method": {"name": "r²SCAN by independent particles, moved to HSE06's gap, without excitons, local fields, phonons or spin–orbit coupling", "program": "dft", "known_error": "In our tests on 54 crystals with direct gaps over 1.2 eV, it missed the refractive index measured below the gap by 3% on average, while Abbe numbers were about a quarter too high, and absorption near the edge was often only half the measured."}, "notes": ["If p, d or f levels of Xe form a band edge, spin–orbit coupling mixes them, which can brighten a weak or forbidden transition, though not one that parity forbids, and can shrink the spread between polarisations.", "The onsets rest on HSE06's gap, which is too narrow in such halides, and leave out excitons, which lower a real edge and so take back part of that error. In our tests on five, that gap lay from 1.5 eV under the measured edge of absorption to 0.3 above it.", "Coordinates of k are in the reciprocal axes of the conventional cell.", "The remaining notes are on the crystal's structure and ground state.", "The gap of a halide in r²SCAN is typically 25 to 35% too narrow, by our tests."], "caution": "Some of these results are doubtful; see the notes after them.", "values": {"refractive_index_at_long_wavelengths": 1.57, "electronic_permittivity": 2.45, "refractive_index_at_589_nm": 1.59, "refractive_index_at_589_nm_by_polarisation": {"along a": 1.47, "along b": 1.7, "along c": 1.57}, "birefringence_at_long_wavelengths": 0.218, "birefringence_at_589_nm": 0.236, "abbe_number": 42, "onset_of_direct_absorption_at_1_per_μm_eV": 5.41, "onset_above_band_gap_eV": 0.79, "onset_of_direct_absorption_at_10_per_μm_eV": 6.61, "direct_absorption_at_589_nm_per_μm": 0, "efficiency_of_an_ideal_solar_cell_0.5_μm_thick_by_direct_absorption_percent": 0.0}, "structure": {"cell": {"a": 11.845, "b": 13.784, "c": 13.551}, "sites": [["Ba", "4a", 0, 0, 0], ["As", "8d", 0.25, 0, 0.25], ["Xe", "4b", 0, 0, 0.5], ["Xe", "8c", 0, 0.25, 0.25], ["Xe", "8e", 0.25, 0.25, 0], ["F", "8h", 0, 0.3543, 0], ["F", "16m", 0, 0.1772, 0.1209], ["F", "16n", 0.1295, 0, 0.1749], ["F", "16o", 0.189, 0.1139, 0], ["F", "32p", 0.1889, 0.0892, 0.3228]], "relaxed_in": "r²SCAN", "starting_structure": "a measured one from the Crystallography Open Database"}, "ground_state": {"method": "r²SCAN", "program": "dft", "energy_above_hull_meV_per_atom": 0, "magnetic_order": "none"}, "notes_on_the_results": {"notes": ["Every transition is moved up by 1.29 eV, which makes the least direct gap 4.80 eV, as in HSE06. The band gap in HSE06 is 4.62 eV, and without phonons nothing is absorbed between the two.", "The transition across r²SCAN's least direct gap, at the zone-boundary point k = (0, 0, 1), is forbidden or nearly so: its Kane energy 2|p|²/m is under 0.01 eV. The first transition at that point whose mean Kane energy is 1 eV or more lies 2.25 eV higher.", "Direct absorption that is under 1 per μm, but can still matter in a thick piece, begins at the least direct gap of 4.80 eV.", "Some polarisation reaches 1 per μm at 5.07 eV, but from 5.09 to 5.36 eV none does, and only at 5.59 eV do they all. By axis, it is first reached at 5.37 eV along a, 5.59 eV along b and 5.07 eV along c. In between, the strongest absorption falls back to 0.43 per μm, at 5.17 eV.", "Up to 12 eV, the mean ε₂, smoothed, has peaks of 8.2 at 7.4 eV, 1.1 at 9.5 eV and 0.63 at 11.5 eV.", "Spin–orbit coupling, which is left out, narrows the least direct gap by 0.14 eV, and may move the onsets by as much.", "A weaker band lies below the main absorption, and the onset at 1 per μm may be either's."]}, "run_times": {"this_property": ["HSE06 single point with band energies (30 atoms, 16 k-points, bands at 3 k-points): 63 s on 16 vCPUs (AMD EPYC).", "r²SCAN single point with independent-particle optics, 2 runs (30 atoms, 32 k-points): 57 s (1 k-point for the optics, 64 empty bands) and 39 min (114 empty bands) on 4 vCPUs (AMD EPYC).", "Together these used 3.0 vCPU-hours."]}}